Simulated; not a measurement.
{"formula": "MnPt", "space_group": "P4/mmm", "property": "phonon spectrum", "method": {"name": "harmonic phonons by finite displacements in r²SCAN", "program": "The DFT code for the forces and phonopy 4.13 for the interpolation, with our own scripts for the force constants and sums", "known_error": "In our tests on crystals that r²SCAN makes magnetic metals, the highest optical frequency at Γ, without any longitudinal shift, was typically 4% from the measured one and at worst 19% (12 crystals), but it gave a stable ferromagnet (hcp Co) a large imaginary mode in two programs."}, "notes": ["The force constants are from frozen waves at 8 distinct wavevectors, on a superlattice that is at least 7 Å across.", "The electrons are smeared by 0.15 eV, which weakens any anomaly that comes from the Fermi surface.", "On a superlattice under 10 Å across the displacements may be off by 5% or more, since it has few of the long waves on which they rest.", "The sums over the modes are given whether or not the crystal survives to each temperature, and leave out anharmonicity, thermal expansion, the electrons' part and the spins' part.", "The k-points can move a metal's low modes far: in our tests a denser mesh raised one by half in one metal, and made a large imaginary one real in another.", "An instability that the Fermi surface causes between the calculated wavevectors could be missed, as could a weak one to a uniform strain.", "The Debye temperature is that of a Debye spectrum with the same mean frequency, and can lie far from the usual one, which rests on the sound waves.", "The dispersion's lines are in the reciprocal axes of the conventional cell, and run from Γ up to the wave that doubles the primitive cell. A point with * is interpolated, which is least sure for the lowest branches, and can make a real mode imaginary. On a superlattice under 10 Å across, a low mode with * can be off by half or more, as one was in our test of HfVGe.", "The values leave out spin–orbit coupling.", "The remaining notes are on the crystal's structure and ground state.", "r²SCAN can give a metal moments that are too large, or that the real one lacks, and can choose the wrong order.", "r²SCAN's large moments on Mn made several metals' volumes over 5% too large in our tests."], "values": {"has_imaginary_modes": false, "highest_frequency_cm-1": 267, "optical_frequencies_at_gamma_cm-1": [174, 174, 218], "frequencies_at_zone_boundary_cm-1": {"R": [80, 98, 107, 155, 227, 231], "Z": [83, 83, 120, 178, 178, 267], "X": [96, 103, 155, 174, 221, 240], "A": [106, 152, 152, 216, 219, 219], "M": [110, 134, 134, 202, 227, 227]}, "dispersion_cm-1": {"(ζ, 0, 0)": {"ζ = 0": [0, 0, 0, 174, 174, 218], "ζ = 1/8*": [38, 43, 63, 173, 184, 218], "ζ = 1/4*": [69, 77, 113, 173, 208, 218], "ζ = 3/8*": [89, 97, 145, 173, 220, 231], "ζ = 1/2": [96, 103, 155, 174, 221, 240]}, "(ζ, ζ, 0)": {"ζ = 0": [0, 0, 0, 174, 174, 218], "ζ = 1/8*": [53, 58, 84, 182, 186, 217], "ζ = 1/4": [94, 97, 129, 201, 211, 215], "ζ = 3/8*": [108, 124, 137, 207, 220, 225], "ζ = 1/2": [110, 134, 134, 202, 227, 227]}, "(0, 0, ζ)": {"ζ = 0": [0, 0, 0, 174, 174, 218], "ζ = 1/8*": [32, 32, 51, 174, 174, 225], "ζ = 1/4*": [60, 60, 91, 176, 176, 242], "ζ = 3/8*": [77, 77, 113, 178, 178, 259], "ζ = 1/2": [83, 83, 120, 178, 178, 267]}}, "density_of_states": {"bin_width_cm-1": 20, "percent_of_modes": [0, 0, 1, 4, 17, 14, 12, 3, 7, 8, 15, 17, 1, 0]}, "mean_frequency_cm-1": 157, "mean_frequency_by_element_cm-1": {"Mn": 200, "Pt": 114}, "debye_temperature_of_the_mean_frequency_K": 301, "widest_gap_cm-1": 0, "zero_point_energy_meV_per_atom": 29.2, "vibrational_free_energy_meV_per_atom": {"50 K": 29, "100 K": 25, "200 K": 6, "298 K": -25, "600 K": -162, "1000 K": -403}, "vibrational_entropy_J_per_K_mol_atoms": {"50 K": 3.2, "100 K": 11.5, "200 K": 25.2, "298 K": 34.4, "600 K": 51.3, "1000 K": 63.9}, "isochoric_heat_capacity_J_per_K_mol_atoms": {"50 K": 7.4, "100 K": 16.5, "200 K": 22.2, "298 K": 23.7, "600 K": 24.6, "1000 K": 24.8}, "isochoric_specific_heat_at_298_K_J_per_g_K": 0.189, "mean_on_site_force_constant_N_per_m": {"Mn": 134, "Pt": 165}, "rms_displacement_along_one_axis_at_298_K_Å": {"Mn": 0.067, "Pt": 0.062}, "rms_displacement_along_one_axis_at_0_K_Å": {"Mn": 0.04, "Pt": 0.029}, "rms_displacement_by_axis_at_298_K_Å": {"Mn": {"c": 0.064, "perpendicular to c": 0.069}, "Pt": {"c": 0.066, "perpendicular to c": 0.06}}}, "structure": {"cell": {"a": 2.834, "c": 3.659}, "sites": [["Mn", "1a", 0, 0, 0], ["Pt", "1d", 0.5, 0.5, 0.5]], "relaxed_in": "r²SCAN", "starting_structure": "a measured one from the Crystallography Open Database"}, "ground_state": {"method": "r²SCAN", "program": "dft", "energy_above_hull_meV_per_atom": 0, "magnetic_order": "antiferromagnetic"}, "notes_on_the_results": {"notes": ["The zone's boundary is listed only where a wave doubles the cell. The softest mode there has 87% of its kinetic energy on Pt and 13% on Mn, and moves the atoms mostly along c. Pt moves furthest.", "The spectrum has no gap wider than 6 cm⁻¹.", "The forces are those of its calculated antiferromagnetic order at 0 K."]}, "run_times": {"this_property": ["r²SCAN single point (4 atoms, 3,920 k-points, spin-polarised): 27 s on 4 vCPUs (AMD EPYC).", "r²SCAN single point, 12 runs (spin-polarised): from 43 s (4 atoms, 3,920 k-points) to 4.3 min (8 atoms, 1,960 k-points) on 16 vCPUs (AMD EPYC), summing to 27 min.", "phonopy, phonon spectrum and thermal properties from given force constants (2 atoms): 2 s on 4 vCPUs (Intel Xeon).", "phonopy, phonon density of states from given force constants (2 atoms): 1 s on 4 vCPUs (Intel Xeon).", "phonopy, phonon dispersion from given force constants (2 atoms): 1 s on 4 vCPUs (Intel Xeon).", "Together these used 7.2 vCPU-hours."]}}